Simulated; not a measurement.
{"material": "amorphous SiO₂/largely crystalline HfO₂ with an oxide layer of 75% V and 25% W", "family": "dipole layers between amorphous silica and largely crystalline hafnia", "design": {"dopant": "W", "codopant": "V", "share": 75}, "added_cations_1e14_per_cm2": {"V": 5.44, "W": 1.81}, "method": "Learned potentials made this structure. NEP89 quenched the two films, and PET-MAD relaxed them, and then, with every mass set to 25 u, melted the middle of the stack at 5000 K, held it at 3200 K for 4.5 ps, cooled it to 1400 K in 9 ps and then to 100 K, and relaxed it. r²SCAN at 500 eV (PAW, Γ point, dipole correction) then relaxed it for up to 12 steps, towards 0.12 eV/Å. Atoms tagged 0 stayed where the potentials put them, and those tagged 2 moved as one body. The undoped stacks' and crystalline oxides' values were calculated beforehand in the DFT code, with the same PAW files. A threshold shift is the vacuum step of a blank, which is the same stack with a layer of HfO₂, less this stack's.", "check_against_measurements": "This method missed its check: for six elements, differences between mean shifts were 0.32 V off, where 0.25 was allowed and predicting no change gives 0.44. That supports a large change's direction, and not its size. The other quantities are unchecked. No measured shift was compared for V. No measured shift was compared for W.", "limits": "There is no silicon channel, gate metal or fixed charge, and the layer was put at the interface by hand. The potentials have no explicit long-range electrostatics. PET-MAD's energies favour large dipoles more than r²SCAN's do, so it probably exaggerates differences between layers. The slab's free faces can set its gap. The melt's height is fixed by an assumed volume for each oxide, which the added thickness mostly repeats.", "note": "This is one small glass. Its step scatters from glass to glass by 0.6 to 1.2 V, depending on the layer, so only the mean of many is a prediction. A state's shares are as the DFT code divides it among the atoms, and another division would give other shares.", "zero_of_the_shifts": "The blank only adds HfO₂ to HfO₂, which should shift nothing, yet its vacuum step lies 0.26 ± 0.05 V from that of the stack with no layer, for an unknown cause. So the zero of these shifts is unsure by about that much, and those from the blank were mostly more negative than the measured ones. This layer's mean shift is negative from the blank and positive from the stack with no layer, so the calculation doesn't show which way it moves a threshold.", "threshold_shift_of_all_cells_V": {"mean": -0.19, "standard_error": 0.072, "cells": 119, "mean_from_the_stack_with_no_layer": 0.081}, "r2SCAN": {"vacuum_step_hafnia_less_silica_eV": -1.497, "slab_gap_eV": 1.962, "highest_filled_state_shares": {"O": 0.94, "Si": 0.0, "Hf": 0.05, "V": 0.01, "W": 0.0}, "lowest_empty_state_shares": {"O": 0.24, "Si": 0.0, "Hf": 0.02, "V": 0.74, "W": 0.0}, "threshold_shift_V": -0.096, "largest_force_left_eV_per_angstrom": 0.116, "dopants": {"V": {"effective_coordination_number": 3.83, "oxygen_bond_angstrom": 1.725, "share_of_its_oxygens_on_Si": 0.09, "share_of_its_oxygens_on_Hf": 0.65}, "W": {"effective_coordination_number": 4.43, "oxygen_bond_angstrom": 1.834, "share_of_its_oxygens_on_Si": 0.0, "share_of_its_oxygens_on_Hf": 0.9}}, "Si_O_Si_bridges": 47, "oxygens_on_one_Si": 2, "O_O_bonds": 0}, "structure_from_the_learned_potentials": {"cell_angstrom": [10.5, 10.5, 30.0], "elements": "O O O Si O O Si O O Si Si Si O O Si Si O Si O Si O Si Si Si O O Si O Si O O O Si Si O O Si O O Si O O Si O O O O O O O O O O Si O Si Si O O Si O O O O O O O O Si O O O O O O O Hf Hf Hf Hf Hf Hf O Hf O Hf O O O O Hf O Hf O O O Hf O O Hf O O O O O O Hf Hf O O O O Hf Hf O O O O O O O O O O Hf O O O O O Hf Hf Hf Hf O Hf O Hf O O O O O Hf O V O V O O O O O O O W O O O O W O O O V O V O V O V O O", "tags": "10010000100000111011110111110010001010000100001011110011000110000111010121122221211111121222112222112211111121212121211121222121221122221212122111111111111111111111111111111", "positions_angstrom": [[1.148, 10.077, 12.557], [1.394, 6.51, 7.356], [8.62, 4.161, 5.099], [0.562, 6.365, 10.846], [8.257, 10.079, 8.639], [5.277, 7.773, 5.571], [3.845, 8.242, 6.139], [9.301, 0.424, 6.537], [5.047, 8.325, 10.101], [4.896, 7.31, 8.849], [1.675, 0.043, 8.725], [8.517, 4.153, 8.227], [9.757, 8.275, 7.27], [2.667, 0.768, 7.688], [8.49, 10.259, 10.214], [7.094, 2.355, 10.954], [5.736, 2.084, 11.827], [6.628, 7.547, 6.425], [4.34, 5.901, 9.491], [2.546, 0.02, 11.805], [4.043, 2.127, 9.825], [7.492, 9.001, 12.633], [4.367, 3.67, 6.142], [4.691, 8.202, 11.69], [9.96, 9.702, 10.61], [9.909, 5.431, 11.492], [8.374, 5.002, 11.204], [0.828, 7.654, 11.793], [2.022, 5.938, 5.974], [6.277, 7.185, 7.992], [7.386, 9.466, 11.095], [3.202, 4.806, 6.007], [3.911, 0.792, 6.677], [8.727, 9.536, 7.188], [6.529, 2.65, 9.445], [3.847, 7.892, 7.743], [0.005, 9.03, 12.001], [3.892, 2.138, 5.719], [4.679, 3.568, 7.731], [0.535, 7.675, 8.077], [0.061, 2.708, 6.268], [7.941, 3.522, 11.658], [7.195, 4.681, 5.769], [7.486, 8.92, 6.357], [1.434, 8.998, 8.321], [0.747, 5.16, 5.257], [7.214, 4.564, 14.354], [3.81, 9.864, 5.896], [0.033, 6.978, 9.445], [8.237, 1.238, 10.778], [6.041, 8.169, 12.642], [3.12, 1.515, 12.186], [7.202, 4.192, 7.307], [10.064, 4.243, 5.919], [7.344, 5.962, 12.037], [3.552, 5.543, 10.891], [5.148, 2.332, 8.66], [7.341, 6.294, 5.708], [0.371, 0.977, 8.523], [4.192, 2.472, 11.406], [2.226, 0.042, 10.224], [2.702, 7.331, 5.384], [9.688, 4.899, 7.37], [8.979, 2.593, 8.344], [5.714, 4.137, 5.291], [1.944, 5.542, 10.667], [3.964, 4.096, 11.533], [8.238, 4.98, 9.58], [9.943, 1.676, 7.392], [3.923, 6.779, 11.884], [5.21, 1.019, 7.673], [3.727, 9.435, 12.111], [10.001, 0.853, 24.901], [0.343, 3.483, 16.726], [6.766, 1.95, 20.777], [1.252, 3.246, 22.885], [3.004, 4.663, 23.366], [1.252, 2.001, 24.473], [8.257, 7.245, 24.476], [9.025, 2.473, 17.683], [6.504, 4.664, 23.366], [8.286, 3.351, 20.73], [2.727, 0.388, 17.412], [6.357, 0.361, 19.5], [9.589, 5.691, 16.663], [1.188, 8.228, 20.85], [0.591, 6.885, 18.232], [8.263, 8.495, 22.894], [9.984, 4.308, 21.298], [1.253, 5.774, 23.086], [10.004, 9.91, 23.379], [1.255, 8.495, 22.893], [1.073, 3.202, 20.645], [7.738, 3.66, 18.754], [10.007, 8.542, 24.855], [3.003, 8.544, 24.849], [8.253, 1.998, 24.471], [3.001, 3.296, 24.841], [5.661, 1.59, 17.724], [6.61, 5.641, 19.33], [10.002, 3.294, 24.846], [4.752, 0.525, 23.082], [10.034, 9.925, 21.292], [8.778, 8.855, 19.25], [6.986, 9.76, 21.053], [2.765, 9.576, 21.198], [2.943, 0.015, 19.428], [3.184, 5.379, 19.474], [4.755, 5.778, 23.078], [1.267, 4.42, 19.056], [6.5, 3.295, 24.837], [4.463, 1.218, 20.081], [3.001, 9.912, 23.375], [3.71, 5.379, 15.64], [3.008, 6.101, 24.894], [6.592, 4.513, 21.192], [8.255, 0.522, 23.087], [9.77, 2.243, 19.804], [1.553, 5.865, 15.619], [1.111, 9.239, 16.002], [3.002, 0.855, 24.897], [1.132, 9.382, 19.153], [1.251, 0.523, 23.088], [4.75, 3.251, 22.882], [6.502, 9.912, 23.374], [4.88, 9.415, 18.758], [6.504, 6.101, 24.893], [7.034, 7.162, 20.73], [8.259, 3.246, 22.885], [8.255, 5.774, 23.082], [10.018, 0.126, 19.439], [4.985, 2.992, 20.83], [4.751, 2.001, 24.467], [4.756, 7.248, 24.472], [10.004, 6.1, 24.898], [10.004, 4.661, 23.37], [6.846, 7.066, 17.753], [1.255, 7.246, 24.477], [2.393, 6.75, 20.584], [6.506, 8.543, 24.846], [1.593, 1.393, 19.984], [4.754, 8.5, 22.89], [6.5, 0.855, 24.895], [9.054, 7.255, 17.899], [8.119, 0.812, 18.588], [8.279, 8.244, 20.963], [5.213, 4.24, 16.46], [7.419, 8.81, 15.46], [0.385, 3.543, 13.84], [1.303, 1.326, 15.057], [7.813, 2.445, 16.131], [2.859, 3.702, 14.971], [4.24, 7.384, 16.58], [7.352, 9.87, 14.026], [2.879, 5.332, 17.513], [5.971, 2.574, 16.286], [9.763, 7.385, 21.137], [5.251, 1.786, 14.97], [4.976, 5.874, 14.145], [10.412, 0.864, 17.474], [0.822, 5.389, 17.189], [7.352, 7.207, 14.79], [8.801, 8.761, 16.406], [4.933, 4.252, 19.31], [6.659, 5.907, 13.743], [3.019, 3.971, 21.071], [1.239, 3.074, 15.072], [8.569, 5.91, 19.202], [1.305, 0.237, 16.471], [4.782, 6.76, 19.067], [5.244, 7.939, 17.771], [6.159, 9.185, 16.489], [9.115, 8.626, 12.792]]}, "structure_after_r2SCAN": {"cell_angstrom": [10.5, 10.5, 30.0], "elements": "O O O Si O O Si O O Si Si Si O O Si Si O Si O Si O Si Si Si O O Si O Si O O O Si Si O O Si O O Si O O Si O O O O O O O O O O Si O Si Si O O Si O O O O O O O O Si O O O O O O O Hf Hf Hf Hf Hf Hf O Hf O Hf O O O O Hf O Hf O O O Hf O O Hf O O O O O O Hf Hf O O O O Hf Hf O O O O O O O O O O Hf O O O O O Hf Hf Hf Hf O Hf O Hf O O O O O Hf O V O V O O O O O O O W O O O O W O O O V O V O V O V O O", "tags": "10010000100000111011110111110010001010000100001011110011000110000111010121122221211111121222112222112211111121212121211121222121221122221212122111111111111111111111111111111", "positions_angstrom": [[1.166, 10.071, 12.552], [1.394, 6.51, 7.356], [8.62, 4.161, 5.099], [0.596, 6.354, 10.838], [8.257, 10.079, 8.639], [5.277, 7.773, 5.571], [3.845, 8.242, 6.139], [9.301, 0.424, 6.537], [5.055, 8.319, 10.11], [4.896, 7.31, 8.849], [1.675, 0.043, 8.725], [8.517, 4.153, 8.227], [9.757, 8.275, 7.27], [2.667, 0.768, 7.688], [8.512, 10.267, 10.208], [7.102, 2.35, 10.944], [5.749, 2.065, 11.817], [6.628, 7.547, 6.425], [4.357, 5.902, 9.494], [2.567, 0.008, 11.8], [4.047, 2.12, 9.822], [7.528, 9.008, 12.624], [4.367, 3.67, 6.142], [4.72, 8.195, 11.704], [9.979, 9.702, 10.598], [9.96, 5.387, 11.469], [8.422, 4.989, 11.184], [0.849, 7.645, 11.782], [2.022, 5.938, 5.974], [6.277, 7.185, 7.992], [7.408, 9.485, 11.095], [3.202, 4.806, 6.007], [3.911, 0.792, 6.677], [8.727, 9.536, 7.188], [6.531, 2.654, 9.442], [3.847, 7.892, 7.743], [0.032, 9.025, 11.982], [3.892, 2.138, 5.719], [4.679, 3.568, 7.731], [0.535, 7.675, 8.077], [0.061, 2.708, 6.268], [7.935, 3.531, 11.65], [7.195, 4.681, 5.769], [7.486, 8.92, 6.357], [1.434, 8.998, 8.321], [0.747, 5.16, 5.257], [7.482, 4.588, 14.37], [3.81, 9.864, 5.896], [0.049, 6.97, 9.446], [8.263, 1.252, 10.763], [6.075, 8.191, 12.651], [3.139, 1.503, 12.182], [7.202, 4.192, 7.307], [10.064, 4.243, 5.919], [7.437, 5.997, 12.022], [3.586, 5.54, 10.898], [5.148, 2.332, 8.66], [7.341, 6.294, 5.708], [0.371, 0.977, 8.523], [4.207, 2.461, 11.399], [2.243, 0.022, 10.22], [2.702, 7.331, 5.384], [9.688, 4.899, 7.37], [8.979, 2.593, 8.344], [5.714, 4.137, 5.291], [1.982, 5.546, 10.673], [3.995, 4.086, 11.525], [8.241, 4.986, 9.574], [9.943, 1.676, 7.392], [3.977, 6.76, 11.907], [5.21, 1.019, 7.673], [3.745, 9.423, 12.116], [10.417, 0.873, 24.945], [0.706, 3.463, 16.767], [7.161, 1.986, 20.791], [1.668, 3.266, 22.929], [3.42, 4.683, 23.41], [1.668, 2.02, 24.517], [8.673, 7.265, 24.52], [9.391, 2.489, 17.724], [6.92, 4.684, 23.41], [8.688, 3.384, 20.772], [3.067, 0.466, 17.456], [6.74, 0.381, 19.558], [9.912, 5.659, 16.724], [1.6, 8.268, 20.897], [0.937, 6.952, 18.195], [8.679, 8.514, 22.937], [10.387, 4.326, 21.346], [1.669, 5.794, 23.13], [10.42, 9.929, 23.423], [1.671, 8.515, 22.937], [1.471, 3.24, 20.683], [8.154, 3.716, 18.793], [10.424, 8.561, 24.899], [3.419, 8.563, 24.893], [8.669, 2.018, 24.515], [3.417, 3.316, 24.885], [6.036, 1.599, 17.778], [7.006, 5.684, 19.374], [10.418, 3.314, 24.89], [5.168, 0.545, 23.126], [10.437, 9.944, 21.333], [9.185, 8.862, 19.279], [7.401, 9.778, 21.078], [3.176, 9.605, 21.228], [3.33, 0.058, 19.465], [3.589, 5.399, 19.494], [5.171, 5.798, 23.122], [1.614, 4.463, 19.093], [6.917, 3.314, 24.881], [4.847, 1.26, 20.125], [3.417, 9.931, 23.419], [4.016, 5.356, 15.678], [3.424, 6.12, 24.938], [6.996, 4.545, 21.233], [8.671, 0.541, 23.131], [10.156, 2.271, 19.84], [1.866, 5.837, 15.656], [1.497, 9.253, 16.068], [3.419, 0.875, 24.941], [1.522, 9.407, 19.205], [1.667, 0.543, 23.132], [5.166, 3.271, 22.926], [6.918, 9.932, 23.418], [5.232, 9.437, 18.784], [6.921, 6.121, 24.937], [7.435, 7.188, 20.811], [8.675, 3.266, 22.929], [8.672, 5.794, 23.126], [10.402, 0.143, 19.482], [5.388, 3.027, 20.869], [5.167, 2.021, 24.511], [5.172, 7.267, 24.516], [10.42, 6.119, 24.942], [10.42, 4.681, 23.414], [7.197, 7.102, 17.788], [1.671, 7.266, 24.521], [2.759, 6.77, 20.572], [6.922, 8.563, 24.89], [1.977, 1.427, 20.032], [5.17, 8.52, 22.934], [6.916, 0.874, 24.939], [9.388, 7.301, 17.875], [8.491, 0.828, 18.638], [8.703, 8.252, 21.007], [5.537, 4.23, 16.462], [7.664, 8.848, 15.45], [0.698, 3.563, 13.881], [1.622, 1.34, 15.073], [8.173, 2.478, 16.179], [3.193, 3.681, 14.981], [4.572, 7.358, 16.649], [7.454, 9.894, 14.018], [3.22, 5.319, 17.554], [6.328, 2.572, 16.324], [10.18, 7.396, 21.187], [5.623, 1.746, 15.022], [5.211, 5.86, 14.136], [10.768, 0.855, 17.51], [1.153, 5.402, 17.251], [7.534, 7.257, 14.774], [9.084, 8.787, 16.355], [5.347, 4.269, 19.337], [6.882, 5.914, 13.753], [3.416, 4.005, 21.095], [1.562, 3.095, 15.109], [8.958, 5.989, 19.231], [1.661, 0.269, 16.501], [5.165, 6.78, 19.139], [5.58, 7.952, 17.815], [6.447, 9.199, 16.528], [9.144, 8.609, 12.767]]}, "run_times": ["melt and quench of 2 cells with the learned potential PET-MAD, 64 runs (173 atoms): 3,516 to 6,441 s each on 4 vCPUs (AMD EPYC).", "r²SCAN relaxation, 128 runs (173 atoms): 107 to 1,546 s each on 16 vCPUs (AMD EPYC, Intel Xeon).", "HSE06 single point, 4 runs (173 atoms): 647 to 3,188 s each on 16 vCPUs (AMD EPYC, Intel Xeon)."]}